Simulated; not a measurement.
{"formula": "AgB2AsO6", "space_group": "C2/c", "property": "electric field gradients and quadrupole couplings", "method": {"name": "r²SCAN+rVV10", "program": "dft", "known_error": "In our tests on 74 crystals, 83 quadrupole couplings of various elements lay typically 10% from the measured ones, and within 25% four times in five, though small ones can be far off."}, "notes": ["The gradients are for atoms at rest. Vzz is the tensor's principal value of largest size. A coupling is the size of eQVzz/h, for the isotope's tabulated quadrupole moment Q (Stone, IAEA, INDC(NDS)-0833, 2021). A site's number counts its element's sites in the structure's order.", "The remaining notes are on the crystal's structure and ground state.", "r²SCAN+rVV10 puts Cu's and Ag's filled d levels too high, so such a compound's gap is typically 0.8 to 1.5 eV too narrow, and can close."], "caution": "Some of these results are doubtful; see the notes after them.", "values": {"sites": {"Ag": {"Vzz_1e21_V_per_m2": -9.92, "asymmetry": 0.9}, "B": {"Vzz_1e21_V_per_m2": 2.59, "asymmetry": 0.04, "isotope": "11B", "quadrupole_coupling_size_MHz": 2.54, "highest_NQR_line_MHz": 1.27}, "As": {"Vzz_1e21_V_per_m2": -13.2, "asymmetry": 0.99, "isotope": "75As", "quadrupole_coupling_size_MHz": 99.1, "highest_NQR_line_MHz": 57.1}, "O1": {"Vzz_1e21_V_per_m2": 12.2, "asymmetry": 0.16, "isotope": "17O", "quadrupole_coupling_size_MHz": 7.58, "highest_NQR_line_MHz": 2.26}, "O2": {"Vzz_1e21_V_per_m2": 13.0, "asymmetry": 0.46, "isotope": "17O", "quadrupole_coupling_size_MHz": 8.06, "highest_NQR_line_MHz": 2.33}, "O3": {"Vzz_1e21_V_per_m2": 10.1, "asymmetry": 0.42, "isotope": "17O", "quadrupole_coupling_size_MHz": 6.22, "highest_NQR_line_MHz": 1.81}}}, "structure": {"cell": {"a": 10.097, "b": 10.726, "c": 4.6, "beta": 110.75}, "sites": [["Ag", "4e", 0, 0.0687, 0.25], ["B", "8f", 0.1917, 0.4544, 0.07], ["As", "4e", 0, 0.7279, 0.25], ["O", "8f", 0.0833, 0.3743, 0.0543], ["O", "8f", 0.118, 0.1905, 0.6572], ["O", "8f", 0.2398, 0.4686, 0.824]], "relaxed_in": "r²SCAN+rVV10", "starting_structure": "a calculated one from the Alexandria database"}, "ground_state": {"method": "r²SCAN+rVV10", "program": "dft", "energy_above_hull_meV_per_atom": 105, "magnetic_order": "none"}, "notes_on_the_results": {"notes": ["By Löwdin's projections, As's p orbital along the axis of Vzz holds 0.64 electrons, and the two across it 0.67 each on average. These counts move charge from anions to cations, so they compare only between sites with like neighbours, and to about 0.03 electron. In our tests an imbalance of under 0.2 electron followed the gradient poorly.", "Where the asymmetry is near 1, Vzz's sign and axis say little."]}, "run_times": {"this_property": ["r²SCAN+rVV10 single point with electric field gradients (20 atoms, 200 k-points): 12 s on 16 vCPUs (AMD EPYC).", "r²SCAN+rVV10 single point (20 atoms, 200 k-points): 16 s on 16 vCPUs (AMD EPYC).", "Together these used 7.5 vCPU-minutes."]}}